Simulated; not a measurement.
{"formula": "PbSe", "space_group": "Fm-3m", "property": "a dopant's or impurity's charge states, levels and formation energy", "of": {"defect": "Au on Pb's site"}, "series": ["Guests on Pb's site in PbSe (Fm-3m)", "Au on Pb's site in different crystals"], "results": {"r²SCAN+rVV10": {"method": {"name": "r²SCAN+rVV10 supercell at one k-point, searched from several starting structures in PBEsol, corrected for its size, and set against HSE06's band edges, with the energies of the states that are stable or nearly so from a larger supercell of 128 atoms at four k-points", "program": "VASP 6.6.1 for the supercells and the alignment of the band edges, and our DFT code for the host's permittivities, gap in HSE06 and competing phases, with our own scripts for the search, the relaxations and the size correction", "known_error": "As it's run here, against 33 measured levels of 4d and 5d metals on a site (21 in Si or Ge), this method was 0.18 eV off on average, or 14% of the gap (35% at worst), and mostly too high, where guessing mid-gap is 26% off. Any that it didn't find in the gap (5) count as at its edge. That passed our mark. As it's run here, 23 levels of single acceptors were 0.20 eV from measured ones on average, or 48% of their mean depth, and mostly too deep. It gave no value for 1 more, which may be the harder ones. For impurities of all sorts it missed our pass mark in Ge, since it lacked over a fifth of the levels and it often mistook the change from one guest to another: 29 levels were 24% of the gap off on average, and mostly too high. The tests of the method as it's run here weren't blind: the calculation, and our rules for which values count, were refined after results on those cases had been seen, though nothing was fitted to them. With earlier builds and no larger supercell, a blind test missed our pass mark on 15 acceptors, whose depths were 0.20 eV from measured ones on average (75% of the mean depth), and mostly too large. Formation energies were checked only for 8 interstitial 3d metals in Si, and were 0.43 eV (16%) from measured ones on average, and mostly too low.", "formation_energies": "They are VASP's, all raised by 0.01 eV, which is our DFT code's difference from it on single points at a charge of −1, each with its own elements. That is because VASP's PAW files here are lighter."}, "values": {"host_band_gap_in_HSE06_eV": 0.72, "stable_charges": [0, -1], "transition_levels": [{"charges": "0/-1", "rests_on": "a hydrogen-like model with r²SCAN's band mass", "above_valence_band_eV": 0.0, "below_conduction_band_eV": 0.72, "kind": "shallow acceptor"}], "formation_energy_with_fermi_level_at_valence_band_top_eV": {"0": 1.0, "-1": 1.0}, "formation_energy_with_fermi_level_in_mid_gap_eV": 0.64, "growth_for_these_energies": {"favours_the_defect": "most", "chemical_potentials_from_elements_at_0_K_eV": {"Au": 0.0, "Pb": -1.16}, "in_equilibrium_with": ["solid AuSe from the Materials Project"]}}, "bader_charges": {"method": "Bader's partition of r²SCAN+rVV10's density in our DFT code, on VASP's structures and spins, in units of e. They are usually much smaller than formal charges.", "by_the_cell's_charge": {"−1": {"guest": -0.06, "atom_that_it_replaces": 0.96, "nearest_neighbours": [{"element": "Se", "count": 2, "mean_charge": -0.74, "in_the_perfect_crystal": -0.96}]}}}, "second_code": {"method": "Our DFT code repeated the stable states in r²SCAN+rVV10 as single points on VASP's structures and spins, with its own PAW files and its own energies of the elements. It then searched each for a lower electronic state, with the spin free and the atoms held. The structures, the band edges, any change in a larger supercell and any hydrogen-like estimate are taken from the first calculation, so those aren't checked.", "formation_energy_from_the_elements_in_mid_gap": {"VASP_eV": 1.79, "dft_eV": 1.8, "difference_as_percent": 0.6}, "search_by_charge": {"−1": "It found no state more than 0.05 eV lower."}}}, "HSE06": {"method": {"name": "HSE06 supercell at one k-point, with the atoms relaxed from where r²SCAN+rVV10 left them after a search in PBEsol, and corrected for its size, with r²SCAN+rVV10's changes of energy in a larger supercell of 128 atoms at four k-points", "program": "Our DFT code, after the semilocal runs in VASP 6.6.1, with our own scripts for the search, the relaxations and the size correction", "known_error": "As it's run here, against 33 measured levels of 4d and 5d metals on a site (21 in Si or Ge), this method was 0.12 eV off on average, or 10% of the gap (32% at worst), and mostly too high, where guessing mid-gap is 26% off. Any that it didn't find in the gap (6) count as at its edge. That passed our mark. As it's run here, 22 levels of single acceptors were 0.12 eV from measured ones on average, or 29% of their mean depth. It gave no value for 2 more, which may be the harder ones. For impurities of all sorts it missed our pass mark in Ge, since it lacked over a fifth of the levels and it often mistook the change from one guest to another: 30 levels were 24% of the gap off on average, and mostly too high. The tests of the method as it's run here weren't blind: the calculation, and our rules for which values count, were refined after results on those cases had been seen, though nothing was fitted to them."}, "values": {"host_band_gap_eV": 0.72, "stable_charges": [0, -1], "transition_levels": [{"charges": "0/-1", "rests_on": "a hydrogen-like model with r²SCAN's band mass", "above_valence_band_eV": 0.0, "below_conduction_band_eV": 0.72, "kind": "shallow acceptor"}]}}, "DD-RSH-CAM": {"method": {"name": "DD-RSH-CAM supercell at one k-point, with the atoms relaxed from where r²SCAN+rVV10 left them after a search in PBEsol, and corrected for its size, with r²SCAN+rVV10's changes of energy in a larger supercell of 128 atoms at four k-points", "program": "Our DFT code, after the semilocal runs in VASP 6.6.1, with our own scripts for the search, the relaxations and the size correction", "known_error": "As it's run here, against 31 measured levels of 4d and 5d metals on a site (21 in Si or Ge), this method was 0.17 eV off on average, or 13% of the gap (32% at worst), and mostly too high, where guessing mid-gap is 25% off. Any that it didn't find in the gap (6) count as at its edge. That passed our mark. It gave no value for 2 more. As it's run here, 20 levels of single acceptors were 0.53 eV from measured ones on average, or 122% of their mean depth, and mostly too deep. We count that as a miss. It gave no value for 4 more, which may be the harder ones. For impurities of all sorts it missed our pass mark in Ge, since it lacked over a fifth of the levels and it often mistook the change from one guest to another: 30 levels were 23% of the gap off on average, and mostly too high. The tests of the method as it's run here weren't blind: the calculation, and our rules for which values count, were refined after results on those cases had been seen, though nothing was fitted to them."}, "values": {"host_band_gap_eV": 0.54, "stable_charges": [0, -1], "transition_levels": [{"charges": "0/-1", "rests_on": "a hydrogen-like model with r²SCAN's band mass", "above_valence_band_eV": 0.0, "below_conduction_band_eV": 0.54, "kind": "shallow acceptor"}]}}}, "formation_energy_from_the_elements_in_mid_gap": {"about": "The guest comes from its element at 0 K, and any atom that it replaces returns to its own, so no compound limits their chemical potentials. The Fermi level is in the middle of HSE06's gap, and each method has its own lowest charge there. The elements have r²SCAN's structures and magnetic orders in each method, but for weak moments and moves worth under 0.05 eV, and any change that r²SCAN found in a larger supercell is added in each. Unless it's noted otherwise, the r²SCAN and rev-vdW-DF2 values are VASP's, shifted by our DFT code's difference from it on single points in r²SCAN. The HSE06 value comes from the same code and supercells as its levels, with no dispersion forces. The rev-vdW-DF2 value comes from single points in VASP on r²SCAN's structures and spins, at each charge within 0.5 eV of the lowest in r²SCAN. HSE06's and rev-vdW-DF2's formation energies haven't been checked against measurements.", "r²SCAN+rVV10": {"program": "VASP, shifted towards our DFT code", "charge": -1, "energy_eV": 1.8}, "HSE06": {"program": "our DFT code", "charge": -1, "energy_eV": 1.49, "by_charge_with_fermi_level_at_valence_band_top_eV": {"−1": 1.85}}, "rev-vdW-DF2": {"program": "VASP, shifted towards our DFT code", "charge": -1, "energy_eV": 1.72}, "agreement": {"on_the_sign": "they agree", "spread_eV": 0.31, "spread_as_percent_of_the_mean_size": 19}}, "explaining_quantities": {"about": "These are for the first supercell, and the charges that came out stable, except those whose energy is only an estimate. Each functional relaxes from the last one's structure, and stops once it's predicted to gain under 8 meV more (16 in r²SCAN, after its first step), so distances may be a few hundredths of an Å off its own minimum, or still the last one's. One k-point can split bonds that should be equal, by as much as 6% for a soft centre in a narrow gap, and so a splitting of that size doesn't show a real distortion. A guest's move off its site may be false too. Orbitals are Kohn–Sham ones at the supercell's one k-point, which misses the band edges, and count from that functional's own valence-band top with no correction for the cell's charge, so they aren't transition levels. The nearest atoms needn't all be bonded.", "host_band_edges_on_r²SCAN+rVV10's_structure_with_the_mean_potentials_aligned": {"r²SCAN+rVV10": {"valence_band_top_eV": 0.0, "conduction_band_bottom_eV": 0.57}, "HSE06": {"valence_band_top_eV": -0.12, "conduction_band_bottom_eV": 0.6}}, "host_static_permittivity_in_r²SCAN_principal_values": [215.4, 215.4, 215.4], "r²SCAN+rVV10": {"moments_and_shares": "within VASP's atomic spheres", "nearest_atoms_of_the_replaced_atom_Å": {"Se": [3.07, 3.07, 3.07, 3.07, 3.07, 3.07]}, "by_charge": {"-1": {"nearest_atoms_Å": {"Se": [2.45, 2.45, 3.38, 3.44], "Pb": [3.02, 3.73]}, "guest_off_its_site_Å": 1.47, "largest_move_of_a_host_atom_Å": 0.22, "the_cell's_moment_μB": 0, "highest_filled_orbital": {"eV": -0.33, "percent_on_the_guest": 1}, "lowest_empty_orbital": {"eV": 0.93, "percent_on_the_guest": 1}}}}, "HSE06": {"moments_and_shares": "Hirshfeld's and Voronoi's, in our DFT code", "nearest_atoms_of_the_replaced_atom_Å": {"Se": [3.07, 3.07, 3.07, 3.07, 3.07, 3.07]}, "by_charge": {"-1": {"nearest_atoms_Å": {"Se": [2.45, 2.45, 3.41, 3.44], "Pb": [3.06, 3.74]}, "guest_off_its_site_Å": 1.44, "largest_move_of_a_host_atom_Å": 0.2, "the_cell's_moment_μB": 0, "highest_filled_orbital": {"eV": -0.37, "percent_on_the_guest": 0}, "lowest_empty_orbital": {"eV": 1.11, "percent_on_the_guest": 1}}}}, "DD-RSH-CAM": {"moments_and_shares": "Hirshfeld's and Voronoi's, in our DFT code", "nearest_atoms_of_the_replaced_atom_Å": {"Se": [3.07, 3.07, 3.07, 3.07, 3.07, 3.07]}, "by_charge": {"-1": {"nearest_atoms_Å": {"Se": [2.48, 2.47, 3.37, 3.4], "Pb": [3.12, 3.77]}, "guest_off_its_site_Å": 1.36, "largest_move_of_a_host_atom_Å": 0.19, "the_cell's_moment_μB": 0, "highest_filled_orbital": {"eV": -0.4, "percent_on_the_guest": 0}, "lowest_empty_orbital": {"eV": 0.94, "percent_on_the_guest": 1}}}}}, "structure": {"host": {"relaxed_in": "r²SCAN+rVV10", "relaxed_by": "our DFT code", "cell": {"a": 6.141}, "sites": [["Pb", "4a", 0, 0, 0], ["Se", "4b", 0.5, 0.5, 0.5]], "starting_structure": "a measured one from the Crystallography Open Database"}, "defect_in_r²SCAN+rVV10": {"supercell_vectors_Å": [[9.211, 0.0, -9.211], [0.0, 9.211, -9.211], [9.211, 9.211, 0.0]], "the_16_nearest_atoms_from_the_guest_by_charge_Å": {"-1": [["Se", -1.22, -0.02, -2.12], ["Se", 2.13, -0.02, 1.22], ["Pb", 2.1, -0.03, -2.18], ["Se", -1.03, 3.05, 1.05], ["Se", -1.03, -3.11, 1.04], ["Pb", 1.94, 3.04, 0.97], ["Pb", 1.92, -3.09, 0.97], ["Pb", -1.12, 3.03, -2.07], ["Pb", -1.12, -3.09, -2.07], ["Se", 2.04, 3.05, -2.03], ["Se", 2.04, -3.09, -2.03], ["Se", -4.14, -0.02, 1.04], ["Se", -1.07, -0.02, 4.14], ["Pb", 1.92, -0.03, 4.15], ["Pb", -4.2, -0.03, -2.01], ["Pb", -1.12, 3.0, 3.98]]}}}, "notes": {"on all the methods": ["Charges from +3 to −1 were calculated, in a supercell of 54 atoms whose images lie 13.0 Å apart. There, at one mean-value k-point, away from Γ, VASP relaxed 55 defect structures with PBEsol, and then, with r²SCAN+rVV10, the best at each charge that the defect held. A relaxation stops, often at its first step in the second functional, once it is predicted to gain under 4 meV more in the first or 8 meV in the second (16 after its first step), and that gain is counted. One that runs out of steps may have up to 50 meV left. The size correction (after Kumagai and Oba) uses a static permittivity of over 200. Of the structures in PBEsol, 36 began from random distortions, at charges of +1, 0 and −1, and 17 of these came to no usable end. Where PBEsol left other forms near the best there, the lowest few were relaxed in r²SCAN+rVV10 too. Last, four in PBEsol began from the best structure of a nearby charge. That stage found no clearly lower state that is counted. Since the first supercell's size can decide between close structures, two more of them, at a charge of −1, were relaxed in r²SCAN+rVV10 in a larger one too. No clearly lower state came of that.", "Only the nearest neighbours are listed, so longer bonds may be left out.", "Every value leaves out spin–orbit coupling, which in r²SCAN+rVV10 narrows the host's gap by 0.54 eV (95%). It is strong in the 5d shell of Au, so any level or spin that involves that shell is less sure.", "The host was relaxed with its symmetry kept. On a coarser k-mesh that both codes took, VASP's gap with the supercell's PAW files differs from our DFT code's in HSE06 by +0.020 eV (+2.7%), and in DD-RSH-CAM by +0.061 eV (+11.4%). The conduction-band bottom is set by our DFT code's gap, so depths below it from VASP's cells would change by as much against VASP's own.", "DD-RSH-CAM's share of exact exchange comes from the electronic permittivity in r²SCAN, and wasn't made self-consistent. Fitted to the screening in the random-phase approximation on r²SCAN's bands, its inverse range is 1.19 Å⁻¹.", "Spin–orbit coupling closes the host's gap in r²SCAN, or nearly does, and may invert its bands, so that gap's change may understate how far the edges move.", "The search can still miss a lower structure. In 91 settled defects of a random sample, twelve further random starting structures at each charge that they held lowered the least energy at some Fermi level by over 0.1 eV in 11, in r²SCAN's first supercell. The median of those falls was 0.4 eV (17% of the gap), and the largest 1.9 eV. Counting unstable charges too, 27 of 424 states fell by over 0.1 eV. This record's values include no such further random structures.", "To scale any error here, 0.1 eV is 14% of this crystal's gap in HSE06. The tests and other runs of ours that the methods' notes cite mostly used earlier builds of the programs."], "on r²SCAN+rVV10": ["Aligned by the mean electrostatic potential, HSE06's valence-band top lies 0.12 eV below r²SCAN+rVV10's, and its conduction-band bottom 0.03 eV above r²SCAN+rVV10's, whose gap is 0.57 eV with the supercell's settings. Unless it is said below, a deep level stays put while those edges move, so its depth changes by that edge's shift.", "With r²SCAN+rVV10, VASP also relaxed the states that are stable or nearly so in a larger supercell, of 128 atoms whose images lie 17.4 Å apart, and corrected them likewise. That changed their energies by +0.18 eV at −1. In that cell they and the perfect crystal were last relaxed with four k-points in place of one, which by itself changed their energies by up to 0.02 eV. The results include those changes, while the structures are the first cell's. Any other charge takes the change of the nearest one that was repeated. Counting from the valence-band top, the first cell alone gave (0/−1) shallow, under 0.01 eV from the valence-band top by a hydrogen-like model. A still larger cell might move the formation energy by up to as much again, either way.", "The level (0/−1) is shallow: no deeper state of its hole was found by a search that began in PBEsol, and a hydrogen-like model with a calculated band mass of 0.15 free-electron masses binds it by under 0.01 eV. No positive state was found to be stable in the gap (though the crossing (+1/−1) lies only 0.22 eV inside the valence band).", "At a charge of −1, it has 2 Se at 2.45 Å, where Pb had 6 Se at 3.07 Å (of which 4 Se are now 3.38 to 4.28 Å away), and lies 1.5 Å off the site.", "At a charge of +1 it or the atoms near it can rearrange, but the best such structure that was found misses being stable by 0.44 eV where it comes nearest: it has 6 Se at 2.58 to 3.23 Å, where Pb had 6 Se at 3.07 Å.", "Where Au has a partly filled d or f shell, its levels are less sure, since r²SCAN misplaces such a shell.", "The chemical potentials rest on energies at 0 K in r²SCAN+rVV10, by our DFT code, of the elements, the host and any competing phases, each relaxed within its symmetry and searched for lower magnetic states in small cells. Those phases were picked from lists of known and predicted crystals by earlier calculations and learned potentials' estimates, so one may have been missed. Unmeasured cells that seem to be only the host with a little of the guest weren't counted.", "The formation energy depends only on the difference between the two chemical potentials, and other pairs may give the same."], "on HSE06": ["Our DFT code then relaxed the perfect cell and four of the defect's structures in HSE06, on the same lattice but without dispersion forces. The perfect cell's atoms hardly moved. The valence-band top is the perfect cell's highest level, moved by HSE06's step from its k-point to the true top, and the gap of 0.7 eV is HSE06's by our DFT code.", "At each structure's end our DFT code searched for a lower electronic state, with the net spin free. The atoms were held in that search, so it can miss a state that is lower only once they have moved. For the states that count it found none more than 0.03 eV lower.", "With r²SCAN+rVV10, VASP also relaxed the states that are stable or nearly so in a larger supercell, of 128 atoms whose images lie 17.4 Å apart, and corrected them likewise. That changed their energies by +0.18 eV at −1. In that cell they and the perfect crystal were last relaxed with four k-points in place of one, which by itself changed their energies by up to 0.02 eV. HSE06 wasn't run in that cell, and its energies at those charges are given the same changes. Any other charge takes the change of the nearest one that was repeated.", "As the Fermi level rises through the gap, the defect's charge goes from 0 to −1. (0/−1) is shallow: no deeper state of its hole was found, and a hydrogen-like model with a calculated band mass of 0.15 free-electron masses binds it by under 0.01 eV. No positive state was found to be stable in the gap (though the crossing (+1/−1) lies only 0.27 eV inside the valence band).", "Counting from the valence-band top, the study from r²SCAN+rVV10's energies, in the same gap, has (0/−1) shallow, under 0.01 eV from the valence-band top by a hydrogen-like model.", "At a charge of −1, it has 2 Se at 2.45 Å, where Pb had 6 Se at 3.07 Å (of which 4 Se are now 3.41 to 4.29 Å away), and lies 1.4 Å off the site.", "At a charge of +1 it can rearrange, but the best such structure that was found misses being stable by 0.54 eV where it comes nearest: it has 6 Se at 2.54 to 3.24 Å, where Pb had 6 Se at 3.07 Å.", "The defect's own relaxation in HSE06 gained 0.03 eV at +1, 0.00 eV at 0 and 0.02 eV at −1.", "Where Au has a partly filled d or f shell, its levels are less sure, since its starting structures and spins come from semilocal functionals, and a hybrid too can misplace such a shell.", "These further numbers aren't settled. Another state at a charge of 0 isn't counted, since some of the charge is in a band. If it is counted, then by HSE06's own states, at +1, 0 and −1, (0/−1) lies 0.25 eV inside the valence band. The energy of so spread a hole depends on the cell. At its one k-point, the perfect crystal's highest filled level lies 0.39 eV below the valence-band top, and the hole gains up to 0.08 eV by exchange with itself.", "A shallow level's depth isn't the hybrid's own, since the model takes the mass and permittivity that the study in r²SCAN used."], "on DD-RSH-CAM": ["Our DFT code then relaxed the perfect cell and four of the defect's structures in DD-RSH-CAM, on the same lattice but without dispersion forces. The perfect cell's atoms hardly moved. The valence-band top is the perfect cell's highest level, moved by DD-RSH-CAM's step from its k-point to the true top, and the gap of 0.5 eV is DD-RSH-CAM's by our DFT code. DD-RSH-CAM's share of exact exchange falls from 100% at short range to 6% at long range, which is the inverse of the crystal's electronic permittivity, and is half way between at 0.4 Å.", "At each structure's end our DFT code searched for a lower electronic state, with the net spin free. The atoms were held in that search, so it can miss a state that is lower only once they have moved. For the states that count it found none more than 0.03 eV lower.", "With r²SCAN+rVV10, VASP also relaxed the states that are stable or nearly so in a larger supercell, of 128 atoms whose images lie 17.4 Å apart, and corrected them likewise. That changed their energies by +0.18 eV at −1. In that cell they and the perfect crystal were last relaxed with four k-points in place of one, which by itself changed their energies by up to 0.02 eV. DD-RSH-CAM wasn't run in that cell, and its energies at those charges are given the same changes. Any other charge takes the change of the nearest one that was repeated.", "As the Fermi level rises through the gap, the defect's charge goes from 0 to −1. (0/−1) is shallow: no deeper state of its hole was found, and a hydrogen-like model with a calculated band mass of 0.15 free-electron masses binds it by under 0.01 eV. No positive state was found to be stable in the gap (though the crossing (+1/−1) lies only 0.42 eV inside the valence band).", "Counting from the valence-band top, the study from r²SCAN+rVV10's energies, in HSE06's gap of 0.7 eV, has (0/−1) shallow, under 0.01 eV from the valence-band top by a hydrogen-like model.", "At a charge of −1, it has 2 Se at 2.47 Å, where Pb had 6 Se at 3.07 Å (of which 4 Se are now 3.37 to 4.21 Å away), and lies 1.4 Å off the site.", "The defect's own relaxation in DD-RSH-CAM gained 0.01 eV at +1, 0.01 eV at 0 and 0.03 eV at −1.", "Where Au has a partly filled d or f shell, its levels are less sure, since its starting structures and spins come from semilocal functionals, and a hybrid too can misplace such a shell.", "These further numbers aren't settled. Another state at a charge of 0 isn't counted, since some of the charge is in a band. If it is counted, then by DD-RSH-CAM's own states, at +1, 0 and −1, (0/−1) lies 0.27 eV inside the valence band. The energy of so spread a hole depends on the cell. At its one k-point, the perfect crystal's highest filled level lies 0.41 eV below the valence-band top, and the hole gains up to 0.10 eV by exchange with itself.", "A shallow level's depth isn't the hybrid's own, since the model takes the mass and permittivity that the study in r²SCAN used."]}, "run_times": ["HSE06 single point, with a search for lower states, in our DFT code (54 atoms): 607 s on 8 vCPUs (AMD EPYC).", "HSE06 relaxation, with a search for lower states, in our DFT code, 5 runs (54 atoms): 148 to 1,958 s each on 8 vCPUs (AMD EPYC, Intel Xeon).", "HSE06 band edges of the host in our DFT code (2 atoms): 20 s on 16 vCPUs (Intel Xeon).", "DD-RSH-CAM single point, with a search for lower states, in our DFT code (54 atoms): 365 s on 8 vCPUs (AMD EPYC).", "DD-RSH-CAM relaxation, with a search for lower states, in our DFT code, 5 runs (54 atoms): 186 to 2,211 s each on 8 vCPUs (AMD EPYC, Intel Xeon).", "DD-RSH-CAM band edges of the host in our DFT code (2 atoms): 16 s on 16 vCPUs (Intel Xeon).", "HSE06 single point of a reference in our DFT code, 2 runs (1 atoms): 9 to 13 s each on 8 vCPUs (AMD EPYC, Intel Xeon).", "r²SCAN+rVV10 single point, with a search for lower states, in our DFT code, 2 runs (54 atoms): 60 to 68 s each on 8 vCPUs (AMD EPYC).", "r²SCAN+rVV10 single point of a reference in our DFT code, 2 runs (1 atoms): 4 s each on 8 vCPUs (AMD EPYC)."]}